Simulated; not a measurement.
{"title": "Diffusion of W through Ni₂Si, by Ni vacancies", "series": ["Guests in Ni₂Si, on the Ni site", "W in silicides, on a metal's site"], "method": "Plane-wave PAW DFT in our DFT code, in a neutral periodic cell of the ideal crystal, of fixed size, at 0 K, with no zero-point energy or spin–orbit coupling. The learned potential PET-OMat-S 1.0 proposed starting structures, and gives none of the values. r²SCAN relaxed them with quicker settings: a 2×2×2 k-mesh, a smearing of 0.2 eV, coarser grids, larger cores for a host's late metals, and plane waves that fade out around 390 eV. r²SCAN's energies are single points at those structures, on a 7×7×6 mesh (interpolated from a coarser one) with that cutoff at 510 eV and a search for lower electronic and magnetic states, and are extrapolated from a smearing of 0.1 eV to none. PBEsol, RPBE and optB86b-vdW gave single points on the coarse mesh, with spin only where r²SCAN has moments and with those structures stretched to each one's own lattice, and take r²SCAN's correction for the mesh.", "search": "The potential found 49 forms and tried 126 paths between them. r²SCAN then made 41 relaxations, screened the saddles that could matter by single points, and made 18 climbing-image elastic bands, from bent starts. No saddle's vibrations were calculated. The search allows one vacancy, within 4.6 Å of the guest, and at most one host atom on a wrong site, so it leaves out clusters of vacancies. This is diffusion through the perfect lattice, while in a real film grain boundaries are often much faster.", "definitions": "The migration barrier is the highest saddle of the lowest path found on which the guest can travel without end, over the defect's lowest form. The pair has to travel as a whole, so the vacancy must also get round the guest, or leave it and come back. A binding energy is positive where the two attract. The activation energies are the highest saddle over the lone guest on its site, with and without the cost of making the vacancy, and hold at low temperature while few guests are paired. But where a vacancy costs less than the binding energy, most guests on these sites are paired in equilibrium, so the one with equilibrium vacancies counts from the pair, and equals the migration barrier. Clusters aren't allowed for. A guest that prefers another sort of site has to pay that difference too. A removed host atom goes to a reservoir at either of two limits. Each is where the host meets that pure element (face-centred cubic Ni; diamond-cubic Si) or, if that comes first, where the other element's vacancies cost nothing. Each method has its own limits, which are named as in r²SCAN. These are outer bounds, which ignore antisites, the host's other compounds and any that the guest would form. A relaxation volume is by how much the defect would swell the crystal at a fixed shape (which the bulk modulus also assumes), and directions are on the conventional cell's three axes.", "known_errors": "Against measurements, the main method's activation energies with equilibrium vacancies, taken at a pure element's chemical potential or midway between the two and not at these records' narrower limits, were 51% off on average (2.25 eV, and at worst 101% too high, for Mo in MoSi₂) for 10 cases in TiC, ZrC, NbC, NiAl, MoSi₂, TiSi₂, CoSi₂ and TiN, and 9 were too high. That misses our mark for the values. The other functionals erred alike. The cell's size and the search's limits explain a part. The rest, which wasn't tested, is probably that real samples are off stoichiometry, and diffuse by clusters of defects or along boundaries. So diffusion in a real film may be many decades faster. The barrier wasn't checked apart from the other terms. In tests, a final mesh 1.6 times as dense moved 9 barriers by 0.01 eV on average (0.4% of their size, and 0.03 eV at most), and 21 vacancies' formation energies by 0.03 eV on average (1.4% of their size, and 0.13 eV at most). Cells of twice the size moved 14 barriers by 0.09 eV on average (3.0% of their size, and 0.39 eV at most), and 12 vacancies' formation energies by 0.07 eV on average (2.3% of their size, and 0.29 eV at most). VASP in our DFT code's place moved 7 barriers by 0.01 eV on average (0.3% of their size, and 0.02 eV at most), and 4 vacancies' formation energies by 0.01 eV on average (0.3% of their size, and 0.02 eV at most). The search can miss a lower path or form. Of 53 routes that a test searched again, twice as hard and with other potentials, 4 ended with a saddle or a resting form over 0.1 eV lower, and 2 with one that much higher, by up to 23% of the barrier. Binding energies are less sure in proportion. The denser mesh moved 7 of them by 0.03 eV on average (9% of their size, and 0.06 eV at most), and the larger cells moved 10 by 0.04 eV (10%, and 0.14 eV at most).", "host": {"name": "Ni₂Si", "structure": "Co₂Si type", "space_group": "Pnma (62)", "r²SCAN lattice constants, Å": [4.93, 3.698, 7.01], "r²SCAN bulk modulus, GPa": 219, "supercell": "96 sites, at least 10.19 Å from their images", "formation energy, eV per atom": {"r²SCAN": -0.53, "PBEsol": -0.62, "RPBE": -0.51, "optB86b-vdW": -0.54}, "r²SCAN mean Bader charges, e": {"Ni": -0.28, "Si": 0.56}, "r²SCAN chemical potentials, in eV from the pure elements'": {"Ni-rich": {"Ni": 0.0, "Si": -1.58}, "Si-rich": {"Ni": -0.79, "Si": 0.0}}}, "values": {"migration barrier, eV": {"r²SCAN": 1.85, "PBEsol": 1.83, "RPBE": 1.64, "optB86b-vdW": 1.77}, "vacancy's formation energy, eV": {"against pure Ni": {"r²SCAN": 1.15, "PBEsol": 1.26, "RPBE": 1.13, "optB86b-vdW": 1.16}, "Ni-rich": {"r²SCAN": 1.15, "PBEsol": 1.26, "RPBE": 1.13, "optB86b-vdW": 1.16}, "Si-rich": {"r²SCAN": 0.36, "PBEsol": 0.32, "RPBE": 0.36, "optB86b-vdW": 0.36}}, "activation energy with equilibrium vacancies, eV": {"Ni-rich": {"r²SCAN": 2.81, "PBEsol": 2.89, "RPBE": 2.63, "optB86b-vdW": 2.78}, "Si-rich": {"r²SCAN": 2.02, "PBEsol": 1.96, "RPBE": 1.86, "optB86b-vdW": 1.98}}, "binding energy of the lowest pair, eV": {"r²SCAN": 0.19, "PBEsol": 0.19, "RPBE": 0.14, "optB86b-vdW": 0.15}, "activation energy at a fixed concentration of vacancies, eV": {"r²SCAN": 1.66, "PBEsol": 1.64, "RPBE": 1.5, "optB86b-vdW": 1.62}, "the path's highest hop that moves the guest": {"in which": "the guest moves 2.2 Å", "its top over the lowest pair, eV": {"r²SCAN": 1.75, "PBEsol": 1.68, "RPBE": 1.62, "optB86b-vdW": 1.69}}, "directions": "That barrier is for travel along [0 1 0] or any equivalent. A vacancy that goes further than 4.6 Å from the guest wasn't tried, and might open more directions at that barrier.", "migration barrier in all three dimensions (an upper bound), eV": {"r²SCAN": 2.51, "PBEsol": 2.34, "RPBE": 2.3, "optB86b-vdW": 2.37}, "agreement": "r²SCAN, PBEsol, RPBE and optB86b-vdW put the migration barrier from 1.64 to 1.85 eV, a spread of 11% of r²SCAN's value."}, "rates": {"about": "Each is log₁₀ of a rate in s⁻¹, as ν exp(−E/kT) with that functional's energy. ν is 3.6 THz, the frequency in a sine-shaped well of the limiting hop's r²SCAN height, length and mass. That leaves out the entropy and the number of equivalent hops, which can add two or more decades, and an error of 0.1 eV is 0.75 decades at 400 °C.", "one pair's passages over the highest saddle": {"100 °C": {"r²SCAN": -12.4, "PBEsol": -12.2, "RPBE": -9.6, "optB86b-vdW": -11.4}, "400 °C": {"r²SCAN": -1.3, "PBEsol": -1.1, "RPBE": 0.3, "optB86b-vdW": -0.7}, "800 °C": {"r²SCAN": 3.9, "PBEsol": 4.0, "RPBE": 4.9, "optB86b-vdW": 4.2}}}, "the lowest form, in r²SCAN": {"form": "The guest is on a site of Ni, 0.13 Å from its centre. Empty site: Ni (4.0 Å from the guest).", "guest's nearest atoms' distances, Å": {"Si": [2.46, 2.47, 2.52, 2.57, 2.64], "Ni": [2.62, 2.62, 2.65, 2.66, 2.66, 2.68, 2.71, 2.79, 3.18]}, "guest's Bader charge, e": 0.51, "guest's Bader volume, Å³": 14.1, "guest's moment, μB": 0.0, "relaxation volume, Å³": 2.4, "atoms around the guest (x y z from it, Å)": "Si -1.40 1.96 -0.53; Si 1.03 0.06 -2.25; Si -1.66 -1.81 -0.58; Si 1.24 -1.81 1.35; Ni -2.52 0.06 0.72; Ni 1.63 -1.82 -0.96; Si 1.24 1.90 1.34; Ni 2.55 0.05 0.71; Ni 0.67 0.05 2.57; Ni 1.57 1.93 -0.94; Ni -2.00 0.11 -1.79; Ni -1.10 -1.78 1.72; Ni -1.06 1.90 1.75; Ni -0.41 -1.74 -2.63; Ni -0.39 1.88 -2.70; Si -1.61 0.05 2.97; Ni 0.00 -3.50 0.03"}, "the highest saddle, in r²SCAN": {"on a hop in which": "an atom of Ni moves 2.75 Å", "that atom's nearest atoms' distances, Å": {"Si": [2.14, 2.16, 2.16], "Ni": [2.46, 2.55, 2.58, 2.64], "W": [2.59]}, "guest's nearest atoms' distances, Å": {"Si": [2.41, 2.48, 2.49, 2.5, 2.64], "Ni": [2.59, 2.61, 2.65, 2.71, 2.75, 2.76, 2.78, 2.83]}, "guest's Bader charge, e": 0.43, "guest's Bader volume, Å³": 14.6, "guest's moment, μB": 0.0, "relaxation volume, Å³": 7.8, "atoms around the guest (x y z from it, Å)": "Si -0.12 -0.13 2.40; Si 0.51 -1.98 -1.42; Si 0.25 1.81 -1.70; Si -2.49 -0.10 0.19; Ni 1.89 1.76 -0.28; Ni 1.31 -2.06 0.92; Si 2.63 -0.23 0.15; Ni -1.23 1.81 1.50; Ni 1.74 -0.08 -2.09; Ni -1.20 -2.00 1.47; Ni -0.78 -0.11 -2.65; Ni -1.90 1.75 -1.01; Ni -1.79 -1.94 -1.02; Ni 2.21 -0.09 2.38"}, "path": {"about": "Energies here are r²SCAN's with the quicker settings, over form A, which is the lowest with the final ones. These hops can be repeated without end, and each round advances the guest by 3.7 Å along [0 1 0] on average.", "forms": {"A": {"energy, eV": 0.0, "form": "The guest is on a site of Ni, 0.13 Å from its centre. Empty site: Ni (4.0 Å from the guest)."}, "B": {"energy, eV": 0.03, "form": "The guest is on a site of Ni, 0.11 Å from its centre. Empty site: Ni (3.5 Å from the guest)."}, "C": {"energy, eV": 0.18, "form": "The guest is on a site of Ni, 0.13 Å from its centre. Empty site: Ni (2.5 Å from the guest)."}, "D": {"energy, eV": 0.14, "form": "The guest is on a site of Ni, 0.05 Å from its centre. Empty site: Ni (2.5 Å from the guest)."}, "E": {"energy, eV": 0.22, "form": "The guest is on a site of Ni, 0.09 Å from its centre. Empty site: Ni (4.5 Å from the guest)."}, "F": {"energy, eV": 0.21, "form": "The guest is on a site of Ni, 0.08 Å from its centre. Empty site: Ni (4.5 Å from the guest)."}, "G": {"energy, eV": 0.18, "form": "The guest is on a site of Ni, 0.09 Å from its centre. Empty site: Ni (3.7 Å from the guest)."}, "H": {"energy, eV": 0.23, "form": "The guest is on a site of Ni, 0.15 Å from its centre. Empty site: Ni (2.4 Å from the guest)."}, "I": {"energy, eV": 0.82, "form": "The guest is on a site of Ni, 0.26 Å from its centre. Empty site: Ni (2.3 Å from the guest)."}, "J": {"energy, eV": 0.67, "form": "The guest is on a site of Ni, 0.14 Å from its centre. Empty site: Ni (3.8 Å from the guest)."}, "K": {"energy, eV": 1.0, "form": "The guest is on a site of Ni, 0.12 Å from its centre. Empty site: Ni (2.7 Å from the guest)."}}, "hops": [{"from": "B", "to": "C", "in which": "an atom of Ni moves 2.3 Å", "top, eV": 1.05}, {"from": "C", "to": "D", "in which": "an atom of Ni moves 2.67 Å", "top, eV": 1.53}, {"from": "D", "to": "E", "in which": "an atom of Ni moves 2.51 Å", "top, eV": 1.1}, {"from": "E", "to": "F", "in which": "an atom of Ni moves 2.51 Å", "top, eV": 1.14}, {"from": "F", "to": "G", "in which": "an atom of Ni moves 2.4 Å", "top, eV": 1.3}, {"from": "G", "to": "H", "in which": "an atom of Ni moves 2.47 Å", "top, eV": 0.95}, {"from": "H", "to": "I", "in which": "the guest moves 2.2 Å", "top, eV": 1.7}, {"from": "I", "to": "J", "in which": "an atom of Ni moves 2.75 Å", "top, eV": 1.86}, {"from": "J", "to": "K", "in which": "an atom of Ni moves 2.55 Å", "top, eV": 1.72}, {"from": "K", "to": "J", "in which": "an atom of Ni moves 2.55 Å", "top, eV": 1.72}, {"from": "J", "to": "I", "in which": "an atom of Ni moves 2.75 Å", "top, eV": 1.86}, {"from": "I", "to": "H", "in which": "the guest moves 2.2 Å", "top, eV": 1.7}, {"from": "H", "to": "G", "in which": "an atom of Ni moves 2.47 Å", "top, eV": 0.95}, {"from": "G", "to": "F", "in which": "an atom of Ni moves 2.4 Å", "top, eV": 1.3}, {"from": "F", "to": "E", "in which": "an atom of Ni moves 2.51 Å", "top, eV": 1.14}, {"from": "E", "to": "D", "in which": "an atom of Ni moves 2.51 Å", "top, eV": 1.1}, {"from": "D", "to": "C", "in which": "an atom of Ni moves 2.67 Å", "top, eV": 1.53}, {"from": "C", "to": "B", "in which": "an atom of Ni moves 2.3 Å", "top, eV": 1.05}]}, "run_times": ["r²SCAN relaxation of the perfect supercell, in our DFT code (96 atoms): 31 s on 16 vCPUs (AMD EPYC).", "r²SCAN single points at the full cutoff, on the fine mesh with a search for lower electronic states, and on the coarse mesh, in our DFT code, 12 runs (95 to 96 atoms): 29 to 48 s each on one H100.", "single points in PBEsol, RPBE, optB86b-vdW, in our DFT code, 4 runs (95 to 96 atoms): 11 to 42 s each on one H100.", "relaxations of a reference crystal or molecule in each functional, in our DFT code, 8 runs (1 to 12 atoms): 6 to 52 s each on 8 vCPUs (AMD EPYC).", "a search for forms and paths with the learned potential PET-OMat-S 1.0, which only proposes structures (95 atoms): 477 s on 8 vCPUs (Intel Xeon).", "a stretch of the search for the lowest path, which is many r²SCAN relaxations and elastic bands, in our DFT code (95 atoms): 417 s on one H100.", "a search for single sites' forms with the learned potential PET-OMat-S 1.0, which only proposes structures, 2 runs (95 to 96 atoms): 74 to 501 s each on 4 vCPUs (AMD EPYC).", "r²SCAN relaxations of one site, in our DFT code, 2 runs (95 to 96 atoms): 171 to 243 s each on 8 vCPUs (AMD EPYC, AMD EPYC 9755)."]}